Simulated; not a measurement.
{"series": "The Σ57 (871)[-111] symmetric tilt boundary in bcc crystals", "what_changes": "the crystal", "about": "These values are gathered from the members' own records, and the series may have further members that aren't given here. A pair of members is compared in the methods that have both. The methods disagree on it if two put it in opposite orders, each by more than any stated margin, and it's otherwise too close to tell if one is within that margin. Signs are counted likewise. A percentage is null where the mean size is within the margin. Agreement between methods doesn't show that they're right.", "quantities": [{"quantity": "the boundary's energy, in J/m²", "methods_and_checks": ["DFT at 0 K in the DFT code, on the lowest form that a search with potentials found, but for any that was set aside. r²SCAN relaxed it, and PBEsol and RPBE are single points, scaled to their own bulk volumes. The parted faces keep the boundary's repeat, with no larger reconstruction, and may keep part of the boundary. This sort missed its lab check, of clean boundaries in metals. The median of three of our higher-energy boundaries stood for a polycrystal. The energies were measured hot, and ours are at 0 K. Works of separation are unchecked."], "members": [{"member": "Mo", "r²SCAN": 1.572, "PBEsol": 1.546, "RPBE": 1.418}, {"member": "Ta", "note": "The grains are distorted even in their middles (an atom's neighbours lie up to 0.13 Å from their places), so the two boundaries interact. ", "r²SCAN": 0.926, "PBEsol": 0.945, "RPBE": 0.873}, {"member": "W", "r²SCAN": 2.052, "PBEsol": 1.982, "RPBE": 1.844}], "agreement": {"margin": 0.02, "all methods": {"on_each_member's_sign": {"agree": 3, "disagree": 0}, "on_each_pair's_order": {"agree": 3, "disagree": 0}}, "PBEsol against r²SCAN": {"on_each_member's_sign": {"agree": 3, "disagree": 0}, "on_each_pair's_order": {"agree": 3, "disagree": 0}, "mean_difference": -0.0257, "mean_absolute_difference_as_percent_of_the_mean_size": 2.5, "mean_absolute_difference_in_changes_between_members_as_percent_of_their_mean_size": 7.9}, "RPBE against r²SCAN": {"on_each_member's_sign": {"agree": 3, "disagree": 0}, "on_each_pair's_order": {"agree": 3, "disagree": 0}, "mean_difference": -0.138, "mean_absolute_difference_as_percent_of_the_mean_size": 9.1, "mean_absolute_difference_in_changes_between_members_as_percent_of_their_mean_size": 13.8}}}, {"quantity": "the work of separation, in J/m²", "methods_and_checks": ["DFT at 0 K in the DFT code, on the lowest form that a search with potentials found, but for any that was set aside. r²SCAN relaxed it, and PBEsol and RPBE are single points, scaled to their own bulk volumes. The parted faces keep the boundary's repeat, with no larger reconstruction, and may keep part of the boundary. This sort missed its lab check, of clean boundaries in metals. The median of three of our higher-energy boundaries stood for a polycrystal. The energies were measured hot, and ours are at 0 K. Works of separation are unchecked."], "members": [{"member": "Mo", "r²SCAN": 4.72, "PBEsol": 4.96, "RPBE": 4.07}, {"member": "Ta", "note": "The grains are distorted even in their middles (an atom's neighbours lie up to 0.13 Å from their places), so the two boundaries interact. ", "r²SCAN": 4.46, "PBEsol": 4.52, "RPBE": 3.82}, {"member": "W", "r²SCAN": 5.31, "PBEsol": 5.46, "RPBE": 4.61}], "agreement": {"margin": 0.04, "all methods": {"on_each_member's_sign": {"agree": 3, "disagree": 0}, "on_each_pair's_order": {"agree": 3, "disagree": 0}}, "PBEsol against r²SCAN": {"on_each_member's_sign": {"agree": 3, "disagree": 0}, "on_each_pair's_order": {"agree": 3, "disagree": 0}, "mean_difference": 0.15, "mean_absolute_difference_as_percent_of_the_mean_size": 3.1, "mean_absolute_difference_in_changes_between_members_as_percent_of_their_mean_size": 21.2}, "RPBE against r²SCAN": {"on_each_member's_sign": {"agree": 3, "disagree": 0}, "on_each_pair's_order": {"agree": 3, "disagree": 0}, "mean_difference": -0.663, "mean_absolute_difference_as_percent_of_the_mean_size": 13.7, "mean_absolute_difference_in_changes_between_members_as_percent_of_their_mean_size": 7.1}}}, {"quantity": "the excess volume, in Å³/Å²", "methods_and_checks": ["DFT at 0 K in the DFT code, on the lowest form that a search with potentials found, but for any that was set aside. r²SCAN relaxed it, and PBEsol and RPBE are single points, scaled to their own bulk volumes. The parted faces keep the boundary's repeat, with no larger reconstruction, and may keep part of the boundary. This sort missed its lab check, of clean boundaries in metals. The median of three of our higher-energy boundaries stood for a polycrystal. The energies were measured hot, and ours are at 0 K. Works of separation are unchecked."], "members": [{"member": "Mo", "r²SCAN": 0.18}, {"member": "Ta", "note": "The grains are distorted even in their middles (an atom's neighbours lie up to 0.13 Å from their places), so the two boundaries interact. ", "r²SCAN": 0.05}, {"member": "W", "r²SCAN": 0.21}]}]}